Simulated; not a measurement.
{"material": "amorphous Ge₃₅As₃₃Se₃₂", "nominal_atomic_percent": {"As": 33.0, "Ge": 35.0, "Se": 32.0}, "how_its_cells_were_made": "A learned potential (a NEP) cooled 6 melts of about 100 atoms (starting temperature 1200 K) at 0.7 K/ps, under 0.3 GPa, and another, PET-MAD, annealed them. VASP, in r²SCAN+rVV10 without spin, then relaxed each glass's atoms and volume at 0 K. The melts were cooled under a load, which was chosen to bring six trial glasses near their measured densities. So fast a quench leaves more disorder than a real glass has, and the composition may really crystallise or unmix.", "cells": 6, "density": {"method": "The volume that VASP's r²SCAN+rVV10 gave after the learned potential's quench.", "known_error": "It was about 4% under the measured density in 32 chalcogenide glasses and films.", "g_per_cm3": 4.8}, "thermal_conductivity": {"method": "Calculated by the harmonic theory of Allen and Feldman, in r²SCAN+rVV10 without spin, by our plane-wave PAW DFT code. That relaxed each cell's atoms again at its volume, to 0.003 eV/Å, and found its force constants by perturbation theory, at 300 eV and Γ. They were interpolated to 4×4×4 wavevectors, with the long-ranged forces of the Born charges. Those forces are left out in cells 2 and 5, where the filled and empty levels at that k-point, which may be a defect's, lie within 0.5 eV, and the levels there are smeared by 0.05 eV. A mode's diffusivity sums its couplings to the others by the heat flux, and we gave that sum's delta function a Gaussian's standard deviation of 0.43 to 0.48 meV, which is four spacings of the lower half of the modes. The modes have Bose–Einstein statistics, and the structure is frozen at every temperature. Anharmonicity, the long free paths of sound waves, any electrons' heat and a film's interfaces are left out.", "known_error": "It usually reads low, and it failed its check on changes. For about 35 chalcogenide glasses and films at room temperature, it gave a median of about 0.75 of the measured value, and 0.6 to 1.15 for eight in ten. Most bulk selenides read about 0.7, as did Ge₂Sb₂Te₅, the best-measured film, while one laboratory's films and two Te-rich glasses mostly read high. It followed the changes among bulk Ge–Ga–Se glasses, but among like tellurides it did worse than assuming none. Other temperatures are unchecked, and many such glasses soften or crystallise below 600 K.", "numerical_tests": "In tests on about ten chalcogenide cells, another k-point moved the value at 300 K by up to 4%, and the recommended 500 eV by about 1% at most. Leaving out the Born charges' forces lowered it by 2 to 6%. VASP's force constants, with our own sum, gave 7% more in one cell. Twice the atoms moved GeSe₂'s by −1 ± 3%.", "at_300_k_w_per_m_k": 0.196, "its_standard_error_over_the_cells": 0.006, "by_cell_at_300_k_w_per_m_k": {"1": 0.198, "2": 0.208, "3": 0.198, "4": 0.197, "5": 0.202, "6": 0.169}, "thermal_diffusivity_at_300_k_mm2_per_s": 0.13, "by_temperature_w_per_m_k": {"100 K": 0.172, "150 K": 0.185, "200 K": 0.191, "250 K": 0.194, "300 K": 0.196, "400 K": 0.197, "500 K": 0.198, "600 K": 0.198}}, "minimum_thermal_conductivity": {"method": "Cahill and Pohl's formula, for comparison, with the speeds of sound from Voigt's averages of VASP's r²SCAN+rVV10 elastic constants. For those a learned potential proposed how the ions follow a strain.", "known_error": "It reads high. For about 35 chalcogenides, the value at 300 K was a median 1.3 times the measured one, and 1.1 to 2.1 for eight in ten. Such cells' Young's moduli average about 14% under the measured ones, so the speeds are probably a little low.", "longitudinal_and_transverse_speeds_km_per_s": [2.95, 1.63], "at_300_k_w_per_m_k": 0.38, "at_high_temperature_w_per_m_k": 0.39}, "thermodynamics": {"method": "Our harmonic sums over the same r²SCAN+rVV10 modes of our DFT code, at constant volume.", "known_error": "They weren't checked against measurements. They leave out anharmonicity, expansion, the glass transition and the configurational entropy.", "heat_capacity_j_per_g_k": {"100 K": 0.222, "150 K": 0.27, "200 K": 0.293, "250 K": 0.306, "300 K": 0.313, "400 K": 0.32, "500 K": 0.324, "600 K": 0.326}, "vibrational_entropy_at_300_k_j_per_k_and_mole_of_atoms": 38.3, "zero_point_energy_mev_per_atom": 28.3}, "vibrations": {"method": "Our sums over the same harmonic r²SCAN+rVV10 modes and Allen–Feldman diffusivities of our DFT code, with the cells pooled. A participation ratio is 1 where all atoms share a mode's energy equally.", "known_error": "They weren't checked against measurements. In four cells of various glasses, VASP's wavenumbers agreed within about 5 cm⁻¹ (root mean square). So small a cell describes the lowest band poorly, and overstates a localised mode's participation ratio.", "columns": ["per cent of the modes", "their mean diffusivity in mm²/s", "per cent of the conductivity at 300 K", "their mean participation ratio at Γ", "per cent of the infrared intensity at Γ, by the Born charges of cells 1, 3, 4 and 6"], "by_wavenumber_per_cm": {"0 to 20": [0.9, 0.885, 6.2, 0.19, 0.2], "20 to 40": [5.6, 0.381, 17.2, 0.43, 1.3], "40 to 60": [8.9, 0.271, 19.5, 0.46, 2.8], "60 to 80": [10.5, 0.216, 18.3, 0.48, 3.6], "80 to 100": [10.1, 0.172, 13.9, 0.5, 4.1], "100 to 120": [8.5, 0.134, 9.0, 0.47, 4.6], "120 to 140": [5.8, 0.086, 3.9, 0.34, 4.3], "140 to 160": [3.7, 0.048, 1.4, 0.2, 5.5], "160 to 180": [4.9, 0.041, 1.5, 0.2, 7.7], "180 to 200": [5.9, 0.036, 1.6, 0.18, 8.5], "200 to 220": [6.5, 0.031, 1.5, 0.19, 10.8], "220 to 240": [7.6, 0.031, 1.7, 0.19, 12.1], "240 to 260": [9.6, 0.032, 2.2, 0.22, 16.2], "260 to 280": [7.1, 0.027, 1.4, 0.15, 10.9], "280 to 300": [3.9, 0.018, 0.5, 0.1, 6.7], "300 to 320": [0.6, 0.006, 0.0, 0.05, 0.8]}}, "dielectric_response": {"method": "Perturbation theory in r²SCAN+rVV10 by our DFT code, on one shifted k-point, with the ions' part from the harmonic modes at Γ. One soft mode can dominate that part in a cell, so these are medians over cells 1, 3, 4 and 6.", "known_error": "These weren't checked against measurements, and defect levels in a quenched cell's gap can inflate them. In 99 chalcogenide cells the electronic constant was a median 6% above that of a method in VASP, and the static one 9%. In cells 1, 3, 4 and 6, the program warned that the k-points may be too few for this response.", "electronic_dielectric_constant": 12.2, "static_dielectric_constant": 20.0, "mean_born_charges_e": {"As": -0.22, "Ge": 1.96, "Se": -1.96}}, "run_times": ["r²SCAN+rVV10 relaxation, perturbation theory with a field and Allen–Feldman sums in our DFT code, 4 runs (97 to 103 atoms): 743 to 1,125 s each on 16 vCPUs (AMD EPYC, Intel Xeon).", "r²SCAN+rVV10 relaxation, perturbation theory and Allen–Feldman sums in our DFT code, 2 runs (97 to 103 atoms): 684 to 911 s each on 16 vCPUs (AMD EPYC)."]}